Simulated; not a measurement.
{"formula": "Cr2TiTe4", "space_group": "C2/m", "property": "band gap", "method": {"name": "HSE06, without phonons or spin–orbit coupling", "program": "dft"}, "notes": ["HSE06 exaggerates a metal's splitting of the spins, and can make a half-metal of one that really has no such gap, or no moments.", "The calculation keeps the crystal's symmetry, so it could miss a gap that needs orbitals or charges to order, or atoms to pair.", "The remaining notes are on the crystal's structure and ground state.", "r²SCAN+rVV10 can give a metal moments that are too large, or that the real one lacks, and can choose the wrong order."], "caution": "Some of these results are doubtful; see the notes after them.", "values": {"band_gap_eV": 0.0, "gap_of_one_spin_eV": 0.85}, "structure": {"cell": {"a": 14.369, "b": 3.937, "c": 7.021, "beta": 118.48}, "sites": [["Cr", "4i", 0.2595, 0, 0.2762], ["Ti", "2a", 0, 0, 0], ["Te", "4i", 0.1235, 0, 0.4499], ["Te", "4i", 0.3666, 0, 0.0312]], "relaxed_in": "r²SCAN+rVV10", "starting_structure": "a calculated one from the Materials Project"}, "ground_state": {"method": "r²SCAN+rVV10", "program": "dft", "energy_above_hull_meV_per_atom": 0, "band_gap_eV": 0.0, "band_gap_with_spin_orbit_eV": 0.0, "magnetic_order": "ferromagnetic"}, "notes_on_the_results": {"notes": ["The valence and conduction bands overlap, by at least 0.26 eV.", "It is a half-metal in HSE06: the minority spin has a gap of 0.85 eV, with the Fermi level about 0.2 eV above the gap's lower edge.", "In r²SCAN+rVV10 it is a half-metal too.", "The remaining notes are on the crystal's structure and ground state.", "An estimate puts this formula's other structure higher. It rests on a stored DFT result in the DFT code's r²SCAN, shifted by a fit to the scale of the DFT code's r²SCAN+rVV10. Only the shift depends on a structure that a learned potential relaxed."], "on_the_method": {"known_error": "In our tests HSE06 and r²SCAN disagreed on which magnets are half-metals, as on Co₂MnSi and Co₂FeSi, and we have no test of one spin's gap against measurement."}}, "run_times": {"this_property": ["HSE06 single point with band energies, 2 runs (7 atoms, 108 k-points, bands at 11 k-points, spin-polarised): 5.2 to 7.4 min each on 16 vCPUs.", "PBEsol+U single point, 6 runs (7 atoms, 16 k-points, spin-polarised): 4 to 13 s each on 4 vCPUs, summing to 50 s.", "PBEsol+U search for the lowest filling of the orbitals (7 atoms, 16 k-points, spin-polarised, light settings): 13 s on 4 vCPUs (AMD EPYC).", "Together these used 3.4 vCPU-hours."]}}